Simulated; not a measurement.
{"formula": "LaGdH2I4", "space_group": "P-6m2", "property": "electric field gradients and quadrupole couplings", "method": {"name": "r²SCAN+rVV10", "program": "dft", "known_error": "In our tests on 74 crystals, none a known magnet or with a U, 83 quadrupole couplings lay typically 10% from the measured ones, but small ones can be far off, and in four salts with nearly degenerate d orbitals Fe's Mössbauer splittings were mostly 1.6 to 3 times too large."}, "notes": ["The gradients are for atoms at rest. Vzz is the tensor's principal value of largest size. A coupling is the size of eQVzz/h, for the isotope's tabulated quadrupole moment Q (Stone, IAEA, INDC(NDS)-0833, 2021). A site's number counts its element's sites in the structure's order.", "Spin–orbit coupling is left out, which can move the gradients at and beside Gd and I. In our tests it moved some heavy elements' by next to nothing, and Bi's in Bi₂Se₃ by over half.", "The gradient at Gd is less sure than the known error says: in our tests on three metals, Gd's was 0.4 to 1.6 times the measured one.", "The gradients are those of the magnetic state, whose order, uneven filling of the orbitals or slight distortion can give a site a gradient or an asymmetry that the structure's symmetry forbids. Where it makes a site's atoms differ, the largest is given. An NQR line leaves out the hyperfine field of that order, which would split it.", "Our tests had no ²H.", "The remaining notes are on the crystal's structure and ground state.", "The gap of a halide in r²SCAN+rVV10 is typically 25 to 35% too narrow, by our tests.", "With spin–orbit coupling a gap in r²SCAN+rVV10 is usually too narrow, so it needn't be nearer the real one than the gap without.", "r²SCAN+rVV10 can choose the wrong magnetic order, or give one to a crystal that really has none."], "caution": "The crystal's structure or ground state is in some doubt; see the notes after the results.", "values": {"sites": {"La": {"Vzz_1e21_V_per_m2": 5.77, "asymmetry": 0.0, "isotope": "139La", "quadrupole_coupling_size_MHz": 28.7, "highest_NQR_line_MHz": 6.16}, "Gd": {"Vzz_1e21_V_per_m2": 5.94, "asymmetry": 0.0, "isotope": "155Gd", "quadrupole_coupling_size_MHz": 182, "highest_NQR_line_MHz": 91.2}, "H1": {"Vzz_1e21_V_per_m2": -0.39, "asymmetry": 0.0, "isotope": "2H", "quadrupole_coupling_size_MHz": 0.027, "highest_NQR_line_MHz": 0.02}, "H2": {"Vzz_1e21_V_per_m2": -0.32, "asymmetry": 0.0, "isotope": "2H", "quadrupole_coupling_size_MHz": 0.022, "highest_NQR_line_MHz": 0.016}, "I1": {"Vzz_1e21_V_per_m2": 5.78, "asymmetry": 0.01, "Vzz_axis": "along c", "isotope": "127I", "quadrupole_coupling_size_MHz": 96.1, "highest_NQR_line_MHz": 28.8}, "I2": {"Vzz_1e21_V_per_m2": 8.68, "asymmetry": 0.0, "Vzz_axis": "along c", "isotope": "127I", "quadrupole_coupling_size_MHz": 144, "highest_NQR_line_MHz": 43.3}}}, "structure": {"cell": {"a": 4.119, "c": 15.503}, "sites": [["La", "1a", 0, 0, 0], ["Gd", "1b", 0, 0, 0.5], ["H", "1c", "1/3", "2/3", 0], ["H", "1f", "2/3", "1/3", 0.5], ["I", "2h", "1/3", "2/3", 0.3652], ["I", "2i", "2/3", "1/3", 0.1431]], "relaxed_in": "r²SCAN+rVV10", "starting_structure": "a calculated one from the Open Quantum Materials Database"}, "ground_state": {"method": "r²SCAN+rVV10", "program": "dft", "energy_above_hull_meV_per_atom": 9, "magnetic_order": "antiferromagnetic"}, "notes_on_the_results": {"notes": ["By Löwdin's projections, I1's p orbital along the axis of Vzz holds 1.73 electrons, and the two across it 1.75 each on average; I2's p orbital along the axis of Vzz holds 1.71 electrons, and the two across it 1.75 each on average. These counts move charge from anions to cations, so they compare only between sites with like neighbours, and to about 0.03 electron. In our tests an imbalance of under 0.2 electron followed the gradient poorly.", "The remaining notes are on the crystal's structure and ground state.", "The ground state's band edges weren't searched for again with spin–orbit coupling, so its gap with that may be too wide."]}, "run_times": {"this_property": ["r²SCAN+rVV10 single point with electric field gradients (32 atoms, 144 k-points, spin-polarised): 6.9 min on 16 vCPUs (Intel Xeon).", "r²SCAN+rVV10 single point (32 atoms, 144 k-points, spin-polarised): 12 min on 16 vCPUs (Intel Xeon).", "Together these used 5.1 vCPU-hours."]}}